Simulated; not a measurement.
{"formula": "Ca[B(OH)4]2", "space_group": "P-1", "property": "spin–orbit splittings at the band edges", "method": {"name": "r²SCAN with spin–orbit coupling", "program": "dft", "known_error": "In our tests on 11 semiconductors with no atom heavier than tellurium, r²SCAN's split-off energies were typically 5% under the measured ones (in Carrier and Wei, arXiv:cond-mat/0403409), while its gaps are usually too narrow, and its spin splittings have had only one test against measurement (Sakano et al., arXiv:1205.3005)."}, "notes": ["The bands, and so the gap, were made self-consistent with spin–orbit coupling, with no atom moved.", "The crystal has an inversion, which with time reversal keeps every level twofold, so no band's spins are split.", "Coordinates of k are in the reciprocal axes of the conventional cell.", "The remaining notes are on the crystal's structure and ground state.", "The gap in r²SCAN+rVV10 is typically 20 to 30% too narrow, by our tests."], "structure": {"cell": {"a": 5.599, "b": 7.79, "c": 7.701, "alpha": 64.79, "beta": 71.62, "gamma": 71.89}, "sites": [["Ca", "2i", 0.1733, 0.2408, 0.3069], ["H", "2i", -0.0681, 0.869, 1.0111], ["H", "2i", 0.1359, 0.7931, 0.2905], ["H", "2i", 0.1235, 0.3789, 0.7049], ["H", "2i", 0.3446, 0.4522, 0.4564], ["H", "2i", 0.195, 0.5909, 0.9647], ["H", "2i", 0.3647, 0.801, 0.578], ["H", "2i", 0.4449, 0.0635, 0.7891], ["H", "2i", 0.4347, 0.821, 0.0519], ["B", "2i", 0.1723, 0.9752, 0.7368], ["B", "2i", 0.3933, 0.4425, 0.7871], ["O", "2i", 0.0071, 0.1477, 0.1138], ["O", "2i", 0.0537, 0.1833, 0.6773], ["O", "2i", 0.1897, 0.4934, 0.6744], ["O", "2i", 0.2297, 0.9193, 0.5655], ["O", "2i", 0.2835, 0.4588, 0.9772], ["O", "2i", 0.4036, 0.9412, 0.8084], ["O", "2i", 0.4304, 0.42, 0.3378], ["O", "2i", 0.467, 0.7582, 0.1858]], "relaxed_in": "r²SCAN+rVV10", "starting_structure": "a calculated one from the Materials Project"}, "values": {"r²SCAN_gap_without_the_coupling_eV": 5.96, "r²SCAN_gap_with_the_coupling_eV": 5.96, "valence_top_at": "zone-boundary point k = (0, 0, 0.5)", "conduction_bottom_at": "Γ", "valence_spin_splitting_meV": 0, "valence_spin_splitting_coefficient_α_eV_Å": 0, "conduction_spin_splitting_meV": 0, "conduction_spin_splitting_coefficient_α_eV_Å": 0}, "ground_state": {"method": "r²SCAN+rVV10", "program": "dft", "energy_above_hull_meV_per_atom": 4, "magnetic_order": "none"}, "notes_on_the_results": {"notes": ["Without the coupling, neither edge is a threefold level that lies clear of the other bands, so no split-off energy is given."]}, "run_times": {"this_property": ["r²SCAN single point, 2 runs (38 atoms): 5 s (36 k-points) and 16 s (160 k-points) on 16 vCPUs (AMD EPYC).", "r²SCAN single point with band energies, 2 runs (38 atoms, 36 k-points): 9 s (bands at 37 k-points) and 17 s (bands at 143 k-points) on 16 vCPUs (AMD EPYC).", "r²SCAN+SOC single point with band energies (38 atoms, 36 k-points, with a search for the band edges over many further k-points): 16 s on 16 vCPUs (AMD EPYC).", "Together these used 17 vCPU-minutes."]}}